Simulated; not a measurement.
{"formula": "Rb3AgZn2F9", "space_group": "P-3m1", "property": "magnetocrystalline anisotropy and orbital moments", "method": {"name": "r²SCAN with spin–orbit coupling, by second variation with a local stand-in for r²SCAN's exchange–correlation kernel in the spins' response", "program": "dft", "known_error": "On 20 ferromagnetic metals in our tests, given their measured structures and orders, it had the measured easy direction for 15 and the anisotropy constant within a factor of two for 10, but another order can reverse its sign."}, "notes": ["These values belong to the calculated collinear order, which may well not be the real one, and another order would have others.", "The finest k-mesh has 1,920 points, with 126 empty bands and a smearing of 0.1 eV.", "An element's sites are numbered as they come in the structure.", "The remaining notes are on the crystal's structure and ground state.", "Without a U, r²SCAN can turn an insulating oxide or halide with moments into a metal.", "r²SCAN can give a metal moments that are too large, or that the real one lacks, and can choose the wrong order."], "caution": "The crystal's structure or ground state is in some doubt; see the notes after the results.", "structure": {"cell": {"a": 5.918, "c": 7.28}, "sites": [["Rb", "1a", 0, 0, 0], ["Rb", "2d", "1/3", "2/3", 0.3365], ["Ag", "1b", 0, 0, 0.5], ["Zn", "2d", "1/3", "2/3", 0.8442], ["F", "3e", 0.5, 0, 0], ["F", "6i", 0.1754, 0.8246, 0.6802]], "relaxed_in": "r²SCAN", "starting_structure": "a calculated one from the Alexandria database"}, "values": {"anisotropy_constant_MJ_per_m3": null}, "ground_state": {"method": "r²SCAN", "program": "dft", "energy_above_hull_meV_per_atom": 18, "magnetic_order": "ferromagnetic", "kind_of_order_is_decided_in_this_method": false}, "notes_on_the_results": {"notes": ["None of the figures below is given as a value, since it is an oxide or a halide that comes out as a metal, which is often false and then spoils the anisotropy.", "Spin–orbit coupling is added to the collinear state by second variation. In r²SCAN the spin moments within atomic spheres are Ag 0.51, Zn 0.03, F2 0.07 μB. The net spin moment gives μ₀M = 0.05 T.", "The easy axis comes out as c. Spins at right angles to it, along a, cost 0.0267 meV per magnetic atom more, so K = 0.0194 MJ/m³, to within about 0.0015 from the k-points and their smearing.", "Orbital moments within atomic spheres, in second variation, with the spins along c and then along a, and positive where parallel to the atom's spin: Ag 0.103 and 0.107; Zn 0.003 and 0.003; F2 −0.002 and −0.002 μB.", "The remaining notes are on the crystal's structure and ground state.", "The magnetic order is undecided, since the lowest states are too close to rank with confidence.", "The Ag ions lie on a symmetry axis and, by a rough count from the net moment, may have their d level partly filled. Uniform strains that split it led to no clearly lower state, but no run started from a Jahn–Teller distortion that alternates from ion to ion. So r²SCAN could have missed a gap that needs such a distortion, or an order of the orbitals or charges.", "The ground state's Fermi level lies about 0.3 eV below a gap of about 3.6 eV, with 1 hole between them for every 15 atoms."]}, "run_times": {"this_property": ["r²SCAN single point with force-theorem magnetic anisotropy, 2 runs (15 atoms, 240 k-points, spin-polarised): 44 s and 1.8 min (1,920-point k-mesh for the non-self-consistent bands) on 16 vCPUs.", "pymatgen, Ewald sums of magnetic dipoles: 1 s on 4 vCPUs (AMD EPYC).", "Together these used 40 vCPU-minutes."]}}